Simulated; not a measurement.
{"formula": "NaRhGeO4", "space_group": "Imma", "property": "Bader charges", "method": {"name": "r²SCAN, with Bader's analysis of the density", "program": "our DFT code", "known_error": "In our tests on over 100 crystals, our DFT code's and VASP's mean charges of an element differed by 0.01 e in the median, and by about 0.3 e at most, in perchlorates, where our DFT code's match a calculation with all the electrons."}, "notes": ["Sites are numbered by element in the order of the structure's list, and are given only where an element's atoms differ by 0.05 e or more.", "A Bader charge is not an oxidation state: in a salt it's usually smaller, and in an alloy it also counts how the atoms share the space.", "Our own script averages the atoms' charges, and gives any maximum of the density on a bond between two like atoms of a non-metal or metalloid to those atoms.", "The remaining notes are on the crystal's structure and ground state.", "In our tests on compounds of Rh, Ir, Pd, Pt or Au with oxygen or a halogen, the gap in r²SCAN was typically 30 to 50% narrower than HSE06's, which may itself be too wide."], "values": {"mean_charges_e": {"Na": 0.88, "Rh": 1.32, "Ge": 2.45, "O": -1.16}, "charges_of_unlike_sites_e": {"O1": -1.22, "O2": -1.1}, "mean_basin_volumes_Å3": {"Na": 8.3, "Rh": 13.3, "Ge": 6.5, "O": 12.7}}, "structure": {"cell": {"a": 5.838, "b": 6.327, "c": 8.532}, "sites": [["Na", "4e", 0, 0.25, 0.6368], ["Rh", "4a", 0, 0, 0], ["Ge", "4c", 0.25, 0.25, 0.25], ["O", "8h", 0, 0.0482, 0.2401], ["O", "8i", 0.222, 0.25, 0.03]], "relaxed_in": "r²SCAN", "starting_structure": "a calculated one from the Alexandria database"}, "ground_state": {"method": "r²SCAN", "program": "our DFT code", "energy_above_hull_meV_per_atom": 0, "magnetic_order": "none"}, "run_times": {"this_property": ["Our DFT code, r²SCAN single point with Bader charges (14 atoms, 288 k-points): 15 s on 4 vCPUs (AMD EPYC)."]}}